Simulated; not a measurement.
{"formula": "Zn2SiO4", "space_group": "Imma", "property": "infrared spectrum", "method": {"name": "r²SCAN, from the harmonic vibrations at Γ and the Born charges", "program": "dft", "known_error": "In our tests of r²SCAN on 200 measured infrared and Raman lines of 41 crystals, half of the frequencies were within 1.6% and nine in ten within 7%, soft ones worst, but no intensity was compared with a measurement."}, "notes": ["By symmetry, the optical modes are 11Ag + 7B1g + 9B2g + 12B3g, seen in Raman spectra alone; 13B1u + 12B2u + 10B3u, seen in infrared spectra alone; and 7Au, seen in neither.", "Only a few kinds of bond are examined in naming a mode's motion, so it may also stretch others.", "The lines are at their harmonic, transverse frequencies. Stability away from Γ wasn't calculated. Intensities are areas, averaged over directions and for a mole of the formula as it's written. A relative one has the largest as 100, and is null where symmetry forbids the line. Brackets give the direction of the field that is absorbed. Only the main shares of the kinetic energy are given.", "The remaining notes are on the crystal's structure and ground state.", "A real form can lie above another if it is made at high pressure or temperature. DFT can also misrank two forms, as r²SCAN puts rutile above anatase, and hcp Co above bcc.", "The gap in r²SCAN is typically 20 to 30% too narrow, by our tests."], "caution": "The crystal's structure or ground state is in some doubt; see the notes after the results.", "values": {"infrared_active_lines": 35, "strongest_line_cm-1": 877, "its_intensity_km_per_mol": 971, "total_intensity_km_per_mol": 4926, "highest_polar_longitudinal_frequency_cm-1": 1002, "lines": [{"frequency_cm-1": 84, "symmetry": "B3u (∥ a)", "relative_intensity": 0, "raman_active": false, "kinetic_energy": "Zn 96%"}, {"frequency_cm-1": 98, "symmetry": "B1g", "relative_intensity": null, "raman_active": true, "kinetic_energy": "Zn 99%"}, {"frequency_cm-1": 101, "symmetry": "B2u (∥ b)", "relative_intensity": 0, "raman_active": false, "kinetic_energy": "Zn 96%"}, {"frequency_cm-1": 124, "symmetry": "B2g", "relative_intensity": null, "raman_active": true, "kinetic_energy": "Zn 84%"}, {"frequency_cm-1": 126, "symmetry": "Au", "relative_intensity": null, "raman_active": false, "kinetic_energy": "Zn 90%"}, {"frequency_cm-1": 133, "symmetry": "B3g", "relative_intensity": null, "raman_active": true, "kinetic_energy": "Zn 94%"}, {"frequency_cm-1": 143, "symmetry": "B1u (∥ c)", "relative_intensity": 0, "raman_active": false, "kinetic_energy": "Zn 98%"}, {"frequency_cm-1": 146, "symmetry": "B3u (∥ a)", "relative_intensity": 0, "raman_active": false, "kinetic_energy": "Zn 96%"}, {"frequency_cm-1": 154, "symmetry": "Ag", "relative_intensity": null, "raman_active": true, "kinetic_energy": "Zn 93%"}, {"frequency_cm-1": 155, "symmetry": "Au", "relative_intensity": null, "raman_active": false, "kinetic_energy": "Zn 85%"}, {"frequency_cm-1": 156, "symmetry": "B1u (∥ c)", "relative_intensity": 5, "raman_active": false, "kinetic_energy": "Zn 86%"}, {"frequency_cm-1": 163, "symmetry": "B1g", "relative_intensity": null, "raman_active": true, "kinetic_energy": "Zn 89%"}, {"frequency_cm-1": 163, "symmetry": "B3u (∥ a)", "relative_intensity": 2, "raman_active": false, "kinetic_energy": "Zn 78%"}, {"frequency_cm-1": 171, "symmetry": "B2u (∥ b)", "relative_intensity": 2, "raman_active": false, "kinetic_energy": "Zn 88%"}, {"frequency_cm-1": 173, "symmetry": "B2g", "relative_intensity": null, "raman_active": true, "kinetic_energy": "Zn 94%"}, {"frequency_cm-1": 184, "symmetry": "B3g", "relative_intensity": null, "raman_active": true, "kinetic_energy": "Zn 83%"}, {"frequency_cm-1": 187, "symmetry": "B1u (∥ c)", "relative_intensity": 4, "raman_active": false, "kinetic_energy": "Zn 85%"}, {"frequency_cm-1": 209, "symmetry": "B3g", "relative_intensity": null, "raman_active": true, "kinetic_energy": "Zn 59%, O 23%, Si 19%"}, {"frequency_cm-1": 211, "symmetry": "B2u (∥ b)", "relative_intensity": 10, "raman_active": false, "kinetic_energy": "Zn 52%, O 29%, Si 19%"}, {"frequency_cm-1": 219, "symmetry": "B1u (∥ c)", "relative_intensity": 34, "raman_active": false, "kinetic_energy": "Zn 56%, O 39%", "motion": "stretches Zn–O"}, {"frequency_cm-1": 219, "symmetry": "B1g", "relative_intensity": null, "raman_active": true, "kinetic_energy": "O 73%, Si 21%", "motion": "turns Si₂O₇ groups"}, {"frequency_cm-1": 241, "symmetry": "B3g", "relative_intensity": null, "raman_active": true, "kinetic_energy": "Zn 45%, O 32%, Si 23%"}, {"frequency_cm-1": 242, "symmetry": "Ag", "relative_intensity": null, "raman_active": true, "kinetic_energy": "O 46%, Si 28%, Zn 26%", "motion": "shifts Si₂O₇ groups"}, {"frequency_cm-1": 245, "symmetry": "B2g", "relative_intensity": null, "raman_active": true, "kinetic_energy": "O 92%", "motion": "turns Si₂O₇ groups"}, {"frequency_cm-1": 252, "symmetry": "B3u (∥ a)", "relative_intensity": 31, "raman_active": false, "kinetic_energy": "O 51%, Zn 46%"}, {"frequency_cm-1": 254, "symmetry": "B2u (∥ b)", "relative_intensity": 8, "raman_active": false, "kinetic_energy": "Zn 79%, O 15%"}, {"frequency_cm-1": 254, "symmetry": "Ag", "relative_intensity": null, "raman_active": true, "kinetic_energy": "Zn 69%, O 23%"}, {"frequency_cm-1": 260, "symmetry": "B3g", "relative_intensity": null, "raman_active": true, "kinetic_energy": "O 70%, Si 23%", "motion": "turns Si₂O₇ groups"}, {"frequency_cm-1": 268, "symmetry": "B2u (∥ b)", "relative_intensity": 14, "raman_active": false, "kinetic_energy": "O 62%, Si 23%, Zn 15%", "motion": "stretches Zn–O"}, {"frequency_cm-1": 272, "symmetry": "B2g", "relative_intensity": null, "raman_active": true, "kinetic_energy": "O 71%"}, {"frequency_cm-1": 275, "symmetry": "B3u (∥ a)", "relative_intensity": 3, "raman_active": false, "kinetic_energy": "O 98%", "motion": "bends Si₂O₇ groups"}, {"frequency_cm-1": 279, "symmetry": "B1g", "relative_intensity": null, "raman_active": true, "kinetic_energy": "O 95%", "motion": "bends Si₂O₇ groups"}, {"frequency_cm-1": 282, "symmetry": "B1u (∥ c)", "relative_intensity": 0, "raman_active": false, "kinetic_energy": "Zn 58%, O 36%"}, {"frequency_cm-1": 283, "symmetry": "Au", "relative_intensity": null, "raman_active": false, "kinetic_energy": "O 71%, Zn 18%", "motion": "stretches Zn–O"}, {"frequency_cm-1": 300, "symmetry": "B1u (∥ c)", "relative_intensity": 6, "raman_active": false, "kinetic_energy": "O 51%, Zn 44%"}, {"frequency_cm-1": 307, "symmetry": "B1g", "relative_intensity": null, "raman_active": true, "kinetic_energy": "O 98%", "motion": "bends Si₂O₇ groups"}, {"frequency_cm-1": 307, "symmetry": "Ag", "relative_intensity": null, "raman_active": true, "kinetic_energy": "O 94%", "motion": "bends Si₂O₇ groups"}, {"frequency_cm-1": 332, "symmetry": "B3u (∥ a)", "relative_intensity": 5, "raman_active": false, "kinetic_energy": "O 92%", "motion": "turns Si₂O₇ groups"}, {"frequency_cm-1": 343, "symmetry": "B2g", "relative_intensity": null, "raman_active": true, "kinetic_energy": "O 90%", "motion": "bends Si₂O₇ groups"}, {"frequency_cm-1": 348, "symmetry": "B3g", "relative_intensity": null, "raman_active": true, "kinetic_energy": "O 93%", "motion": "bends Si₂O₇ groups"}, {"frequency_cm-1": 356, "symmetry": "Au", "relative_intensity": null, "raman_active": false, "kinetic_energy": "O 90%", "motion": "bends Si₂O₇ groups"}, {"frequency_cm-1": 370, "symmetry": "B1u (∥ c)", "relative_intensity": 0, "raman_active": false, "kinetic_energy": "O 86%", "motion": "bends Si₂O₇ groups"}, {"frequency_cm-1": 372, "symmetry": "B2u (∥ b)", "relative_intensity": 0, "raman_active": false, "kinetic_energy": "O 97%", "motion": "bends Si₂O₇ groups"}, {"frequency_cm-1": 377, "symmetry": "Ag", "relative_intensity": null, "raman_active": true, "kinetic_energy": "O 82%", "motion": "stretches Zn–O"}, {"frequency_cm-1": 386, "symmetry": "B3u (∥ a)", "relative_intensity": 22, "raman_active": false, "kinetic_energy": "O 92%", "motion": "stretches Zn–O"}, {"frequency_cm-1": 412, "symmetry": "Ag", "relative_intensity": null, "raman_active": true, "kinetic_energy": "O 83%, Si 16%", "motion": "bends Si₂O₇ groups"}, {"frequency_cm-1": 412, "symmetry": "Au", "relative_intensity": null, "raman_active": false, "kinetic_energy": "O 79%, Si 16%", "motion": "bends Si₂O₇ groups"}, {"frequency_cm-1": 424, "symmetry": "B3g", "relative_intensity": null, "raman_active": true, "kinetic_energy": "O 89%", "motion": "stretches Zn–O"}, {"frequency_cm-1": 424, "symmetry": "B2u (∥ b)", "relative_intensity": 49, "raman_active": false, "kinetic_energy": "O 66%, Si 31%", "motion": "bends Si₂O₇ groups"}, {"frequency_cm-1": 426, "symmetry": "B1u (∥ c)", "relative_intensity": 12, "raman_active": false, "kinetic_energy": "O 80%", "motion": "stretches Zn–O"}, {"frequency_cm-1": 430, "symmetry": "B1g", "relative_intensity": null, "raman_active": true, "kinetic_energy": "O 70%, Si 30%", "motion": "bends Si₂O₇ groups"}, {"frequency_cm-1": 460, "symmetry": "B2g", "relative_intensity": null, "raman_active": true, "kinetic_energy": "O 99%", "motion": "bends Si₂O₇ groups"}, {"frequency_cm-1": 471, "symmetry": "B3u (∥ a)", "relative_intensity": 8, "raman_active": false, "kinetic_energy": "O 90%", "motion": "bends Si₂O₇ groups"}, {"frequency_cm-1": 472, "symmetry": "B3g", "relative_intensity": null, "raman_active": true, "kinetic_energy": "O 71%, Si 29%", "motion": "bends Si₂O₇ groups"}, {"frequency_cm-1": 472, "symmetry": "B1u (∥ c)", "relative_intensity": 7, "raman_active": false, "kinetic_energy": "O 85%", "motion": "bends Si₂O₇ groups"}, {"frequency_cm-1": 481, "symmetry": "B2u (∥ b)", "relative_intensity": 0, "raman_active": false, "kinetic_energy": "O 70%, Si 30%", "motion": "bends Si₂O₇ groups"}, {"frequency_cm-1": 494, "symmetry": "B3u (∥ a)", "relative_intensity": 5, "raman_active": false, "kinetic_energy": "O 74%, Si 21%", "motion": "bends Si₂O₇ groups"}, {"frequency_cm-1": 498, "symmetry": "Ag", "relative_intensity": null, "raman_active": true, "kinetic_energy": "O 92%", "motion": "bends Si₂O₇ groups"}, {"frequency_cm-1": 513, "symmetry": "B2u (∥ b)", "relative_intensity": 9, "raman_active": false, "kinetic_energy": "O 93%", "motion": "stretches Zn–O"}, {"frequency_cm-1": 524, "symmetry": "Au", "relative_intensity": null, "raman_active": false, "kinetic_energy": "O 90%", "motion": "bends Si₂O₇ groups"}, {"frequency_cm-1": 538, "symmetry": "B3g", "relative_intensity": null, "raman_active": true, "kinetic_energy": "O 78%, Si 19%", "motion": "bends Si₂O₇ groups"}, {"frequency_cm-1": 542, "symmetry": "B2g", "relative_intensity": null, "raman_active": true, "kinetic_energy": "O 93%", "motion": "bends Si₂O₇ groups"}, {"frequency_cm-1": 552, "symmetry": "B1u (∥ c)", "relative_intensity": 4, "raman_active": false, "kinetic_energy": "O 67%, Si 31%", "motion": "bends Si₂O₇ groups"}, {"frequency_cm-1": 565, "symmetry": "B2g", "relative_intensity": null, "raman_active": true, "kinetic_energy": "O 87%", "motion": "stretches Zn–O"}, {"frequency_cm-1": 580, "symmetry": "Ag", "relative_intensity": null, "raman_active": true, "kinetic_energy": "O 86%", "motion": "bends Si₂O₇ groups"}, {"frequency_cm-1": 677, "symmetry": "B1u (∥ c)", "relative_intensity": 9, "raman_active": false, "kinetic_energy": "O 73%, Si 26%", "motion": "stretches Si–O symmetrically"}, {"frequency_cm-1": 700, "symmetry": "Ag", "relative_intensity": null, "raman_active": true, "kinetic_energy": "O 59%, Si 41%", "motion": "stretches Si–O symmetrically"}, {"frequency_cm-1": 778, "symmetry": "B3g", "relative_intensity": null, "raman_active": true, "kinetic_energy": "O 74%, Si 26%", "motion": "stretches Si–O"}, {"frequency_cm-1": 786, "symmetry": "B2u (∥ b)", "relative_intensity": 49, "raman_active": false, "kinetic_energy": "O 77%, Si 23%", "motion": "stretches Si–O"}, {"frequency_cm-1": 834, "symmetry": "B3g", "relative_intensity": null, "raman_active": true, "kinetic_energy": "O 92%", "motion": "stretches Si–O antisymmetrically"}, {"frequency_cm-1": 837, "symmetry": "B2u (∥ b)", "relative_intensity": 0, "raman_active": false, "kinetic_energy": "O 94%", "motion": "stretches Si–O antisymmetrically"}, {"frequency_cm-1": 851, "symmetry": "B1g", "relative_intensity": null, "raman_active": true, "kinetic_energy": "O 56%, Si 44%", "motion": "stretches Si–O antisymmetrically"}, {"frequency_cm-1": 858, "symmetry": "B1u (∥ c)", "relative_intensity": 5, "raman_active": false, "kinetic_energy": "O 70%, Si 30%", "motion": "stretches Si–O"}, {"frequency_cm-1": 866, "symmetry": "Ag", "relative_intensity": null, "raman_active": true, "kinetic_energy": "O 51%, Si 49%", "motion": "stretches Si–O antisymmetrically"}, {"frequency_cm-1": 871, "symmetry": "B2g", "relative_intensity": null, "raman_active": true, "kinetic_energy": "O 54%, Si 46%", "motion": "stretches Si–O antisymmetrically"}, {"frequency_cm-1": 874, "symmetry": "Au", "relative_intensity": null, "raman_active": false, "kinetic_energy": "O 53%, Si 47%", "motion": "stretches Si–O antisymmetrically"}, {"frequency_cm-1": 877, "symmetry": "B3u (∥ a)", "relative_intensity": 100, "raman_active": false, "kinetic_energy": "O 55%, Si 45%", "motion": "stretches Si–O antisymmetrically"}, {"frequency_cm-1": 882, "symmetry": "B1u (∥ c)", "relative_intensity": 71, "raman_active": false, "kinetic_energy": "O 62%, Si 38%", "motion": "stretches Si–O"}, {"frequency_cm-1": 900, "symmetry": "Ag", "relative_intensity": null, "raman_active": true, "kinetic_energy": "O 77%, Si 23%", "motion": "stretches Si–O symmetrically"}, {"frequency_cm-1": 905, "symmetry": "B3g", "relative_intensity": null, "raman_active": true, "kinetic_energy": "O 63%, Si 37%", "motion": "stretches Si–O antisymmetrically"}, {"frequency_cm-1": 916, "symmetry": "B2u (∥ b)", "relative_intensity": 31, "raman_active": false, "kinetic_energy": "O 59%, Si 40%", "motion": "stretches Si–O antisymmetrically"}]}, "structure": {"cell": {"a": 5.736, "b": 11.498, "c": 8.389}, "sites": [["Zn", "4a", 0, 0, 0], ["Zn", "4e", 0, 0.25, 0.0303], ["Zn", "8g", 0.25, 0.6258, 0.25], ["Si", "8h", 0, 0.1208, 0.3828], ["O", "4e", 0, 0.25, 0.285], ["O", "4e", 0, 0.25, 0.7852], ["O", "8h", 0, 0.012, 0.2571], ["O", "16j", 0.2367, 0.123, 0.4916]], "relaxed_in": "r²SCAN", "starting_structure": "a measured one from the Crystallography Open Database"}, "ground_state": {"method": "r²SCAN", "program": "dft", "energy_above_hull_meV_per_atom": 83, "magnetic_order": "none"}, "notes_on_the_results": {"notes": ["The Born charges, as means over directions and each element's atoms, are 2.36 for Zn, 3.42 for Si and −2.04 for O. A line's dipole needn't follow from the mean Born charges, since their principal values run from −2.82 to −1.27 for O.", "The remaining notes are on the crystal's structure and ground state.", "The crystal lies 83 meV per atom above another structure of this formula, a measured one (COD 9007627) in space group R-3."]}, "run_times": {"this_property": ["r²SCAN DFPT Γ-point phonons, permittivity and Born charges with their ground state (28 atoms, 32 k-points, further k-points of its own for the field's response): 62 s on 16 vCPUs (AMD EPYC)."]}}